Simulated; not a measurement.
{"formula": "SrFe12O19", "space_group": "P6_3/mmc", "property": "the optical frequencies, with the atoms that move in each", "method": {"name": "lattice dynamics at Γ, starting from the crystal as relaxed in HSEsol", "program": "our DFT code", "as_run": ["Our DFT code calculated the vibrations at Γ by perturbation theory in HSEsol, for the relaxed crystal, in its magnetic order. The force constants come from a coarser k-mesh than usual, on which soft polar vibrations come out too soft."], "in_general": "The harmonic frequencies at the zone centre of the primitive cell are calculated in the ground state's own method and magnetic order, for a metal or an insulator. They leave out the longitudinal shift, anharmonicity and the rest of the zone, so they can't show that a crystal is stable. Against 15 or more crystals' measurements, r²SCAN's and HSE06's highest frequency was typically 2 or 3% off, more if soft. Our DFT code gives the force constants, or VASP the forces on displaced atoms, from which our own scripts take them. The scripts impose the crystal's symmetry and the acoustic sum rule, and find the modes."}, "notes": ["Our DFT code calculated the vibrations at Γ by perturbation theory in HSEsol, for the relaxed crystal, in its magnetic order. The force constants come from a coarser k-mesh than usual, on which soft polar vibrations come out too soft."], "caution": "Some of these results are doubtful; see the notes after them.", "values": {"lowest_optical_vibration_at_Γ_in_cm⁻¹": null, "highest_vibration_at_Γ_without_the_longitudinal_shift_in_cm⁻¹": null}, "structure": {"cell": {"a": 5.832, "c": 22.793}, "sites": [["Sr", "2c", "1/3", "2/3", 0.25], ["Fe", "2a", 0, 0, 0], ["Fe", "2b", 0, 0, 0.25], ["Fe", "4f", "1/3", "2/3", 0.5271], ["Fe", "4f", "1/3", "2/3", 0.6909], ["Fe", "12k", 0.1689, 0.3378, 0.1093], ["O", "4e", 0, 0, 0.1519], ["O", "4f", "1/3", "2/3", 0.0552], ["O", "6h", 0.8183, 0.6366, 0.25], ["O", "12k", 0.1571, 0.3142, 0.5524], ["O", "12k", 0.496, 0.992, 0.1512]], "relaxed_in": "HSEsol", "starting_structure": "a measured one from the Crystallography Open Database"}, "notes_on_the_results": {"notes": ["This tool's values are printed only as calculated, and are too unsure to count as results. It has a soft vibration that may be polar, which may need a finer k-mesh than is used for a cell of this size.", "Optical vibrations at Γ in cm⁻¹, each with the element that has the largest share of its kinetic energy: 49 (×2, 70% Fe), 50 (78% Fe), 50 (×2, 62% Sr), 60 (65% Fe), 60 (×2, 86% Sr), 71 (×2, 43% Fe), 83 (74% O), 83 (74% O), 88 (×2, 72% Fe), 99 (70% Fe), 105 (51% Sr), 109 (69% Sr), 120 (×2, 75% Fe), 127 (91% Fe), 127 (91% Fe), 135 (×2, 87% Fe), 142 (65% Fe), 142 (65% Fe), 143 (74% Fe), 154 (×2, 57% Fe), 163 (×2, 75% Fe), 165 (×2, 67% Fe), 169 (×2, 75% Fe), 170 (×2, 82% Fe), 175 (×2, 84% Fe), 187 (×2, 92% Fe), 188 (×2, 93% Fe), 191 (76% Fe), 201 (84% Fe), 211 (×2, 60% O), 213 (85% Fe), 215 (×2, 56% O), 216 (×2, 77% Fe), 217 (×2, 73% Fe), 217 (88% Fe), 219 (84% Fe), 226 (79% Fe), 237 (×2, 69% O), 238 (×2, 57% O), 240 (×2, 81% Fe), 265 (75% Fe), 268 (×2, 71% Fe), 275 (×2, 70% Fe), 280 (100% O), 280 (100% O), 286 (×2, 84% O), 288 (×2, 90% O), 288 (×2, 90% O), 289 (×2, 78% O), 298 (51% O), 306 (×2, 79% Fe), 310 (78% Fe), 321 (100% O), 321 (100% O), 321 (×2, 64% O), 325 (×2, 69% O), 326 (66% Fe), 331 (63% O), 332 (×2, 74% Fe), 344 (87% Fe), 345 (60% Fe), 352 (73% Fe), 352 (×2, 74% Fe), 362 (55% O), 364 (×2, 74% Fe), 366 (58% O), 367 (×2, 86% O), 369 (×2, 96% O), 372 (×2, 87% Fe), 392 (×2, 90% O), 396 (×2, 91% O), 400 (×2, 90% O), 407 (×2, 92% O), 414 (52% O), 420 (58% O), 424 (51% Fe), 434 (×2, 88% O), 435 (×2, 87% O), 435 (×2, 88% O), 436 (×2, 87% O), 438 (54% Fe), 457 (91% O), 457 (91% O), 458 (91% O), 458 (91% O), 462 (×2, 85% O), 463 (×2, 87% O), 465 (×2, 93% O), 465 (×2, 93% O), 471 (67% O), 481 (78% O), 486 (66% O), 494 (66% O), 505 (83% O), 511 (81% O), 524 (91% O), 525 (93% O), 536 (83% O), 550 (×2, 90% O), 550 (×2, 90% O), 551 (×2, 89% O), 551 (×2, 89% O), 564 (×2, 87% O), 565 (×2, 88% O), 566 (×2, 87% O), 567 (×2, 88% O), 604 (×2, 82% O), 604 (×2, 82% O), 627 (85% O), 632 (×2, 94% O), 634 (×2, 95% O), 635 (×2, 96% O), 636 (×2, 96% O), 639 (89% O), 639 (89% O), 694 (94% O), 695 (98% O), 698 (84% O), 715 (91% O), 716 (94% O), 721 (92% O), 722 (93% O), 724 (98% O), 726 (96% O), 762 (99% O), 762 (99% O). In a polar crystal these are the transverse frequencies.", "Each element's frequency in cm⁻¹, if one of its atoms moved in every primitive cell, all in step, with the other atoms held, as a root mean square over sites and directions: Sr 99, Fe 290 and O 469. The root mean square of all the frequencies at Γ, with the three acoustic ones as zero, is 403 cm⁻¹."]}, "run_times": {"this_calculation": ["Our DFT code, HSEsol DFPT Γ-point phonons with their ground state (64 atoms, 9 k-points, spin-polarised): 2.0 h on 32 vCPUs (AMD EPYC)."]}}